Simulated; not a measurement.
{"formula": "CdZn7Se8", "space_group": "F-43m", "property": "point defect", "of": {"defect": "Fe on Zn's site", "site": ["Zn", "24g", 0.0007, 0.25, 0.25]}, "method": {"name": "r²SCAN supercell at one k-point, searched from several starting structures in PBEsol, corrected for its size, and set against HSE06's band edges", "program": "VASP 6.6.1, with our DFT code for the band edges and the permittivity, and pydefect 0.10.1 for the correction", "known_error": "Twenty-nine levels of Ti to Cu, nearly all in tetrahedral semiconductors, were 0.2 eV from measured ones on average, but both in gaps of over 3.5 eV were 0.8 too high; formation energies were 0.5 eV off for Schottky and Frenkel pairs, nearly all in halides, and a like calculation of neutral oxygen vacancies was 0.8 eV off."}, "notes": ["Where Fe has a partly filled d or f shell, its levels are less sure, since r²SCAN misplaces such a shell.", "An electron that might trap itself beside it wasn't sought. Only the nearest neighbours are listed, so longer bonds may be left out.", "The remaining notes are on the crystal's structure and ground state.", "The gap in r²SCAN is typically 20 to 30% too narrow, by our tests."], "caution": "Some of these results are doubtful; see the notes after them.", "values": {"host_band_gap_eV": 2.21, "stable_charges": [1, 0], "transition_levels": [{"charges": "+1/0", "above_valence_band_eV": 0.74, "below_conduction_band_eV": 1.47}], "formation_energy_with_fermi_level_at_valence_band_top_eV": {"+1": -0.45, "0": 0.29, "-1": 2.67}, "formation_energy_with_fermi_level_in_mid_gap_eV": 0.29, "growth_for_these_energies": {"favours_the_defect": "most", "chemical_potentials_from_elements_at_0_K_eV": {"Fe": 0.0, "Zn": -0.88}, "in_equilibrium_with": ["the phases into which the crystal would decompose, in its place", "solid CdSe from the Materials Project", "solid FeSe from the Materials Project"]}, "unpaired_electrons": {"+1": 5, "0": 4}, "capture_of_a_carrier": {"charge_before": 1, "captures": "electron", "zero_phonon_line_eV": 1.47, "relaxation_energy_eV": 0.2, "mean_phonon_energy_meV": 24, "huang_rhys_factor": 8.3, "classical_barrier_to_nonradiative_capture_eV": 2.01, "emission_peak_if_radiative_eV": 1.27, "emission_width_at_300_K_eV": 0.25}}, "structure": {"cell": {"a": 11.452}, "sites": [["Cd", "4a", 0, 0, 0], ["Zn", "4b", 0.5, 0.5, 0.5], ["Zn", "24g", 0.0007, 0.25, 0.25], ["Se", "16e", 0.3749, 0.3749, 0.3749], ["Se", "16e", 0.8692, 0.8692, 0.8692]], "relaxed_in": "r²SCAN", "starting_structure": "an ordered model of a disordered alloy, made by putting other elements into a structure from the Materials Project or the Crystallography Open Database and relaxing it with the learned potential PET-OMat"}, "ground_state": {"method": "r²SCAN", "program": "our DFT code", "energy_above_hull_meV_per_atom": 12, "magnetic_order": "none"}, "notes_on_the_results": {"notes": ["Charges from +2 to −2 were calculated, in a supercell of 64 atoms whose images lie 11.5 Å apart. There, at one mean-value k-point, away from Γ, VASP relaxed 24 defect structures with PBEsol, and then, with r²SCAN, the best at each charge that the defect held. A relaxation stops, often at its first step in the second functional, once it is predicted to gain under 4 meV more in the first or 8 meV in the second, and that gain is counted. One that runs out of steps may have up to 50 meV left. The size correction (after Kumagai and Oba) uses a static permittivity of 9.6. Of two sites it is on the one that is lowest at a charge of 0, by 0.17 eV in PBEsol. Its other charges were started only there, and on another site its levels may differ.", "Aligned by the mean electrostatic potential, HSE06's valence-band top lies 0.32 eV below r²SCAN's, and its conduction-band bottom 0.22 eV above r²SCAN's, whose gap is 1.67 eV with the supercell's settings. Unless it is said below, a deep level stays put while those edges move, so its depth changes by that edge's shift.", "No negative state was found to be stable in the gap (though the crossing (0/−1) lies only 0.16 eV inside the conduction band).", "At a charge of 0, with four unpaired electrons and 93% of the atoms' spin on one Fe, it has 4 Se at 2.46 to 2.49 Å, where Zn had 4 Se at 2.45 to 2.47 Å. At a charge of +1, with five unpaired electrons and 83% of the atoms' spin on one Fe, it has 4 Se at 2.41 to 2.45 Å, where Zn had 4 Se at 2.45 to 2.47 Å.", "These energies put the crystal 12 meV per atom above its competing phases of other formulas, which is within the functional's error, so it is taken as level with them, which narrows the chemical potentials' range or fixes them.", "At a charge of +1 the defect can capture an electron from the conduction-band bottom, which frees 1.47 eV. The atoms then move, by 1.4 amu^½ Å in mass-weighted distance, and give 0.20 eV to phonons, so the emission peaks at 1.27 eV. Of that relaxation, 0.08 eV is the correction for the cell's size, mostly for the ions' polarisation beyond it. The motion and its forces are only those within the cell. By the forces that set off that motion, the phonons' mean energy is 24 meV, and so the Huang–Rhys factor is 8.3. That makes the band 0.16 eV wide at half its height in the cold, and 0.25 eV at 300 K. The two states' parabolas cross 2.0 eV up, which is the classical barrier to capture without light. Any error in HSE06's gap passes into these energies. Stiff modes rule the phonons' mean energy, so the Huang–Rhys factor is a lower bound. This isn't the light of a transition within Fe's own d or f shells, which wasn't calculated. In our tests in GaN, this method's emission peaks were 0.15 to 0.9 eV too low.", "With the Fermi level at the valence-band top, the formation energy is 1.14 eV at a charge of +2. By these runs that charge is never stable, and in a larger cell the defect may not keep it.", "With the Fermi level less than 0.45 eV above the valence-band top its energy is below zero, so it would form until it had pushed the Fermi level back."]}, "run_times": {"this_property": ["Our DFT code, r²SCAN single point (16 atoms, 3×3×3 k-mesh): 6 s on 4 vCPUs (AMD EPYC).", "Our DFT code, HSE06 single point (16 atoms, 3×3×3 k-mesh): 28 s on 16 vCPUs (AMD EPYC).", "Our DFT code, r²SCAN single point with band energies (16 atoms, 4×4×4 k-mesh, bands at 4 k-points): 8 s on 4 vCPUs (AMD EPYC).", "Our DFT code, r²SCAN DFPT Γ-point phonons, permittivity and Born charges with their ground state (16 atoms, 4×4×4 k-mesh, 4×4×4 k-mesh for the density and further k-points of its own for the field's response): 78 s on 16 vCPUs (AMD EPYC).", "pydefect, finite-size charge corrections, 26 runs: 2 to 4 s each on 4 vCPUs, summing to 68 s.", "Its runs, timed or not, include those on the perfect crystal, and any on an element, but not those behind its hull of competing phases."]}}